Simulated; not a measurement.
{"formula": "Ti3Zn4", "space_group": "P6_3/m", "property": "electric field gradients and quadrupole couplings", "method": {"name": "r²SCAN", "program": "dft", "known_error": "In our tests on 74 crystals, none a known magnet or with a U, 83 quadrupole couplings lay typically 10% from the measured ones, but small ones can be far off, and in four salts with nearly degenerate d orbitals Fe's Mössbauer splittings were mostly 1.6 to 3 times too large."}, "notes": ["The gradients are for atoms at rest. Vzz is the tensor's principal value of largest size. A coupling is the size of eQVzz/h, for the isotope's tabulated quadrupole moment Q (Stone, IAEA, INDC(NDS)-0833, 2021). A site's number counts its element's sites in the structure's order.", "The remaining notes are on the crystal's structure and ground state.", "r²SCAN can give a metal moments that are too large, or that the real one lacks, and can choose the wrong order."], "caution": "Some of these results are doubtful; see the notes after them.", "values": {"sites": {"Ti": {"Vzz_1e21_V_per_m2": -1.39, "asymmetry": 0.0, "isotope": "49Ti", "quadrupole_coupling_size_MHz": 8.3, "highest_NQR_line_MHz": 1.78}, "Zn1": {"Vzz_1e21_V_per_m2": -5.02, "asymmetry": 0.07, "Vzz_axis": "along c", "isotope": "67Zn", "quadrupole_coupling_size_MHz": 14.8, "highest_NQR_line_MHz": 4.44}, "Zn2": {"Vzz_1e21_V_per_m2": -4.02, "asymmetry": 0.25, "Vzz_axis": "at right angles to c", "isotope": "67Zn", "quadrupole_coupling_size_MHz": 11.9, "highest_NQR_line_MHz": 3.52}}}, "structure": {"cell": {"a": 7.501, "c": 4.423}, "sites": [["Ti", "6h", 0.464, 0.0947, 0.25], ["Zn", "2c", "1/3", "2/3", 0.25], ["Zn", "6h", 0.0453, 0.812, 0.25]], "relaxed_in": "r²SCAN", "starting_structure": "a calculated one from the Open Quantum Materials Database"}, "ground_state": {"method": "r²SCAN", "program": "dft", "energy_above_hull_meV_per_atom": 108, "magnetic_order": "ferrimagnetic", "kind_of_order_is_decided_in_this_method": false}, "notes_on_the_results": {"notes": ["At Ti, a coarser mesh of k-points may change the gradient by up to a quarter, or by 0.04 × 10²¹ V/m² where it is small.", "The gradients are those of the magnetic state, whose order, uneven filling of the orbitals or slight distortion can give a site a gradient or an asymmetry that the structure's symmetry forbids. Where it makes a site's atoms differ, the largest is given. Vzz runs from −5.02 to −4.65 at Zn1, from −4.02 to −2.89 at Zn2 and from −1.39 to +1.00 at Ti. An NQR line leaves out the hyperfine field of that order, which would split it.", "The remaining notes are on the crystal's structure and ground state.", "Another structure of this formula, one from Alexandria in space group R-3, lies 24 meV per atom below the crystal.", "The magnetic order is undecided, since the lowest states are too close to rank with confidence.", "In its magnetic order, a distortion strains the crystal by up to 0.4% and shifts atoms by up to 0.05 Å, which is averaged out in the structure that is given."]}, "run_times": {"this_property": ["r²SCAN single point with electric field gradients, 2 runs (28 atoms, spin-polarised): 2.6 min (120 k-points) and 3.9 min (224 k-points) on 16 vCPUs (Intel Xeon)."]}}